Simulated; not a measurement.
{"formula": "Nd2O2(O2)", "space_group": "C2/m", "property": "band gap under pressure", "method": {"name": "r²SCAN, from cells of slightly less and more volume with the shape and atoms relaxed, at 0 K", "program": "our DFT code", "known_error": "In our tests of r²SCAN on nine mostly stiff crystals without moments, the gap's dE/d ln V was on average 1.0 eV from the measured one and its dE/dP 7 meV per GPa, though a soft crystal's error per GPa can be many times that; none of those tests used our PAW files with 4f in the core."}, "notes": ["With 4f held in the core, the band edges are those of the other electrons, and the real crystal may have a 4f level between them.", "The remaining notes are on the crystal's structure and ground state.", "Nd is calculated as trivalent, with its 4f electrons held in the core, so their moment and levels are left out. Its PAW file is pslibrary's, regenerated with an added f projector that was set by agreement with VASP.", "The gap in r²SCAN is usually too narrow, but the 4f levels that are left out, above all Pr's and Tb's, can really lie inside a wide gap, and make the real one narrower still."], "values": {"gap_slope_with_pressure_meV_per_GPa": 23.1, "gap_slope_with_log_volume_eV": -3.25, "least_direct_gap_slope_with_log_volume_eV": -2.83, "hydrostatic_bulk_modulus_GPa": 141}, "structure": {"cell": {"a": 6.719, "b": 4.035, "c": 6.518, "beta": 97.93}, "sites": [["Nd", "4i", 0.1984, 0, 0.2311], ["O", "4i", 0.1525, 0, 0.8583], ["O", "4i", 0.4226, 0, 0.5714]], "relaxed_in": "r²SCAN", "starting_structure": "a calculated one from the Materials Project"}, "ground_state": {"method": "r²SCAN", "program": "our DFT code", "energy_above_hull_meV_per_atom": 0, "band_gap_eV": 4.04, "magnetic_order_without_4f_moments": "none"}, "notes_on_the_results": {"notes": ["With 2% less and more volume (steps of 0.02 in ln V), and the shape and atoms relaxed, the pressure changes by +2.94 and −2.69 GPa, which is a bulk modulus of 141 GPa. Each 1% of volume changes a by 0.32%, b by 0.24% and c by 0.45%, and the angles too.", "The r²SCAN gap changes by +64 meV when squeezed and by −66 meV when stretched, so dE/d ln V is −3.25 eV and dE/dP is 23.1 meV per GPa.", "The least direct gap changes by +54 meV when squeezed and by −60 meV when stretched, so its dE/d ln V is −2.83 eV and its dE/dP is 20.1 meV per GPa."]}, "run_times": {"this_property": ["Our DFT code, r²SCAN relaxation in a fixed cell, 9 runs (6 atoms, 486 k-points): from 7 s (1 step) to 15 s (5 steps) on 16 vCPUs (AMD EPYC), summing to 97 s.", "Our DFT code, r²SCAN single point with band energies, 3 runs (6 atoms, 108 k-points, bands at 91 k-points): 8 s each on 4 vCPUs (AMD EPYC), summing to 24 s.", "Together these used 27 vCPU-minutes."]}}